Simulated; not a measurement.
{"formula": "Zr2ON2", "space_group": "P1", "property": "spin–orbit splittings at the band edges", "method": {"name": "r²SCAN with spin–orbit coupling", "program": "dft", "known_error": "In our tests on 11 semiconductors with no atom heavier than tellurium, r²SCAN's split-off energies were typically 5% under the measured ones (in Carrier and Wei, arXiv:cond-mat/0403409), while its gaps are usually too narrow, and its spin splittings have had only one test against measurement (Sakano et al., arXiv:1205.3005)."}, "notes": ["The bands, and so the gap, were made self-consistent with spin–orbit coupling, with no atom moved.", "Coordinates of k are in the reciprocal axes of the conventional cell.", "The remaining notes are on the crystal's structure and ground state.", "The gap in r²SCAN is typically 20 to 30% too narrow, by our tests."], "structure": {"cell": {"a": 8.782, "b": 8.783, "c": 8.784, "alpha": 109.57, "beta": 109.39, "gamma": 109.36}, "sites": [["Zr", "1a", 0, 0, 0], ["Zr", "1a", 0.0104, 0.5157, 0.4976], ["Zr", "1a", 0.0367, 0.2867, 0.815], ["Zr", "1a", 0.2221, 0.2602, 0.5342], ["Zr", "1a", 0.2483, 0.0414, 0.7739], ["Zr", "1a", 0.2697, 0.5547, 0.3024], ["Zr", "1a", 0.2926, 0.8314, 0.0344], ["Zr", "1a", 0.4681, 0.79, 0.7509], ["Zr", "1a", 0.4993, 0.5716, 0.0643], ["Zr", "1a", 0.5107, 0.0771, 0.5663], ["Zr", "1a", 0.5518, 0.301, 0.3208], ["Zr", "1a", 0.7228, 0.7599, 0.5411], ["Zr", "1a", 0.7461, 0.0403, 0.2719], ["Zr", "1a", 0.7674, 0.5502, 0.784], ["Zr", "1a", 0.8, 0.3372, 0.0408], ["Zr", "1a", 0.9835, 0.8044, 0.2564], ["O", "1a", 0.0207, 0.2747, 0.056], ["O", "1a", 0.2421, 0.5763, 0.0449], ["O", "1a", 0.2894, 0.0885, 0.0564], ["O", "1a", 0.4849, 0.3207, 0.5489], ["O", "1a", 0.5301, 0.0827, 0.8349], ["O", "1a", 0.711, 0.5328, 0.0157], ["O", "1a", 0.7726, 0.8161, 0.3299], ["O", "1a", 0.9841, 0.282, 0.558], ["N", "1a", 0.0279, 0.5864, 0.2923], ["N", "1a", 0.0299, 0.7701, 0.0243], ["N", "1a", 0.2133, 0.7766, 0.7533], ["N", "1a", 0.2277, 0.0012, 0.5138], ["N", "1a", 0.2695, 0.5103, 0.5239], ["N", "1a", 0.3021, 0.3198, 0.818], ["N", "1a", 0.4815, 0.4972, 0.2683], ["N", "1a", 0.4958, 0.818, 0.5155], ["N", "1a", 0.5175, 0.0374, 0.3185], ["N", "1a", 0.5288, 0.8017, 0.0162], ["N", "1a", 0.7254, 0.783, 0.7995], ["N", "1a", 0.7443, 0.2676, 0.2343], ["N", "1a", 0.79, 0.3046, 0.7751], ["N", "1a", 0.7991, 0.5514, 0.5578], ["N", "1a", 0.9849, 0.0138, 0.7388], ["N", "1a", 0.9956, 0.0602, 0.2522]], "relaxed_in": "r²SCAN", "starting_structure": "a calculated one from the Materials Project"}, "values": {"r²SCAN_gap_without_the_coupling_eV": 2.15, "r²SCAN_gap_with_the_coupling_eV": 2.14, "valence_top_at": "near k = (0.25, 0.26, −0.26)", "conduction_bottom_at": "Γ", "valence_spin_splitting_meV": 13, "conduction_spin_splitting_meV": 0, "conduction_spin_splitting_coefficient_α_eV_Å": "under 0.05"}, "ground_state": {"method": "r²SCAN", "program": "dft", "energy_above_hull_meV_per_atom": 0, "magnetic_order": "none"}, "notes_on_the_results": {"notes": ["Without the coupling, neither edge is a threefold level that lies clear of the other bands, so no split-off energy is given.", "Spins at the valence edge: the band's two branches lie 13 meV apart, with their spins roughly along [2 3 0]. The edge is a valley away from the k-points at which time reversal makes them meet, so it has no linear coefficient. Of such points the band comes nearest to the edge at the zone-boundary point k = (0.5, 0.5, −0.5), 47 meV lower, near which its branches part by 2αk, with α of 0.14 eV Å roughly along [1 −2 −3] and next to nothing across it.", "Spins at the conduction edge: the band's two branches lie within 1 meV of each other. Near Γ they have no splitting that is linear in k, or one with a coefficient under 0.05 eV Å. The fit gives about 0.015, which is too small to be resolved here."]}, "run_times": {"this_property": ["r²SCAN+SOC single point with band energies (40 atoms, 3×3×3 k-mesh, with a search for the band edges over many further k-points): 5.0 min on 16 vCPUs (AMD EPYC)."]}}